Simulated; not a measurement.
{"formula": "CaCuIn", "space_group": "P-62m", "property": "Bader charges", "method": {"name": "r²SCAN, with Bader's analysis of the density", "program": "our DFT code", "known_error": "In our tests on over 100 crystals, our DFT code's and VASP's mean charges of an element differed by 0.01 e in the median, and by about 0.3 e at most, in perchlorates, where our DFT code's match a calculation with all the electrons."}, "notes": ["Sites are numbered by element in the order of the structure's list, and are given only where an element's atoms differ by 0.05 e or more.", "A Bader charge is not an oxidation state: in a salt it's usually smaller, and in an alloy it also counts how the atoms share the space.", "Our own script averages the atoms' charges, and gives any maximum of the density on a bond between two like atoms of a non-metal or metalloid to those atoms.", "Electrons between the atoms, as in an electride, count as an atom's unless the density has a maximum there."], "caution": "The crystal's structure or ground state is in some doubt; see the notes after the results.", "values": {"mean_charges_e": {"Ca": 1.34, "Cu": -0.88, "In": -0.46}, "charges_of_unlike_sites_e": {"Cu1": -0.7, "Cu2": -0.97}, "mean_basin_volumes_Å3": {"Ca": 14.5, "Cu": 23.3, "In": 28.2}}, "structure": {"cell": {"a": 7.419, "c": 4.151}, "sites": [["Ca", "3f", 0.4104, 0, 0], ["Cu", "1a", 0, 0, 0], ["Cu", "2d", "1/3", "2/3", 0.5], ["In", "3g", 0.752, 0, 0.5]], "relaxed_in": "r²SCAN", "starting_structure": "a calculated one from the Alexandria database"}, "ground_state": {"method": "r²SCAN", "program": "our DFT code", "energy_above_hull_meV_per_atom": 69, "magnetic_order": "none"}, "notes_on_the_results": {"notes": ["The remaining notes are on the crystal's structure and ground state.", "Another structure of this formula, one built by analogy with a form of CaAuIn, in space group Pnma, lies 39 meV per atom below the crystal."]}, "run_times": {"this_property": ["Our DFT code, r²SCAN single point with Bader charges (9 atoms, 588 k-points): 36 s on 4 vCPUs (Intel Xeon)."]}}